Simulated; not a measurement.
{"subject": "A step of wet etching: the Si–Si bond of SiH(NH₂)₂–SiH₃, attacked in water by water, with 3 further water molecules", "context": "The cluster is a free molecule that stands for one site of silicon-rich nitride, with no lattice to hold it. The etchant is met in rinses and every aqueous bath. Clusters and etchants are crossed systematically, so this needn't be a workable etch, and one step's rate isn't a film's etch rate.", "cluster_smiles": "N[SiH:1](N)[SiH3:2]", "etchant_smiles": "[OH2:3]", "numbered_atoms": "1 is the centre, 2 leaves it, and 3 or an atom like it attacks. Protons on N, O, S and halogens are free to move, so the names are of the starting forms.", "total_charge": 0, "method": {"search": "A learned potential (OrbMol-v2), with a correction for the solvent that we fitted to DFT, searched at random for the complexes, intermediates and saddles, with protons passing directly or by way of the other molecules. It kept only paths on which the named etchant breaks the named bond, though a water may bind the centre too, and which leave the cluster's other bonds whole. So an attack by another of the molecules, on another bond or on a capping group may be faster. Most of that search ran on a quicker network that we taught to copy the potential, which then refined the lowest. All structures are closed shells, so no path by way of radicals, or of the solid's own electrons and holes, was searched.", "structures_and_vibrations": "B3LYP-D4 in PySCF, in a C-PCM continuum of water with SMD's radii (but at least 2 Å for metals), then converged the lowest candidates, followed each saddle downhill to both its ends by relaxations in short steps, and gave the vibrations, by differences of its forces. Its basis is def2-SVP on H to F, and def2-TZVP on heavier atoms without the main groups' f functions, with diffuse functions on N, chalcogens and halogens. Every structure, vibration and energy here is from DFT or beyond. ", "energies": "Final energies are single points by PySCF, in the def2-TZVPD basis with density fitting, in SMD's continuum of water at 25 °C, with SMD18's radii for Br and I and at least 2 Å for each metal. Elements past Kr have def2's scalar-relativistic core potentials, and there is no other relativity, no spin–orbit coupling and no counterpoise correction. The second continuum is C-PCM, with 1.2 times the van der Waals radii (1.32 Å for H, and at least 2.4 Å for metals) and no surface tensions. The values in a vacuum are on the same structures. There most ions with two or more negative charges don't bind their last electrons, which only the basis holds in. CCSD(T) is a composite estimate of its basis limit in a vacuum, with ωB97M-V's solvation energy added: Hartree–Fock in quadruple zeta, MP2's correlation extrapolated from triple and quadruple zeta (both by PySCF), and Psi4's DLPNO-CCSD(T) less its local MP2 in triple zeta, with its normal cut-offs, but for a tight one on pairs and looser ones on triples. The bases are jun-cc-pV(n+d)Z for H, B to F and Al to Cl, cc-pwCVnZ for the d block, and aug-cc-pwCVnZ less its highest diffuse shell for the heavier p block, with core potentials from Cu on. The d block's outer cores and the heavier p block's d shells are correlated, and other cores are frozen. On 14 small reactions of ours, the local approximation was 0.014 eV (0.6% of their mean size) from canonical CCSD(T) on average, and at most 0.04 eV (3%), and bound every complex a little too weakly.", "charges_and_bond_orders": "Charges, Wiberg's bond orders (both in intrinsic atomic orbitals) and frontier levels are ωB97M-V's in SMD. Atoms are numbered by their lines in that point's own structure, and angles are in degrees.", "free_energies": "A free energy adds to each method's energy the zero-point and thermal terms of a rigid rotor and harmonic oscillator, with Grimme's free-rotor entropy for soft modes, at 1 mol/L. Each state is the lowest arrangement that was found for it, with no symmetry number or entropy of conformers, so values are for one bond. Changes of conformer and of hydrogen bonds, the moves of protons away from an intermediate's centre or within the reactants' and products' complexes, and a metal's uptake of water are all taken to be fast.", "barriers_and_rates": "The barrier is the largest rise in free energy along the path, from the separate reactants, their complex, or any intermediate that is reached before that rise's top. B3LYP-D4, with estimated thermal terms, judges which minima off the path are so reached. But where such a minimum seemed deep enough to raise the barrier, and its way in lay within about 30 kJ/mol of that top, ωB97M-V at 25 °C settles it for all methods. Every method's barrier is along the path that is lowest by ωB97M-V, which needn't be its own lowest. Rates are Eyring's, with no tunnelling or recrossing. The continuum is that of pure water at 25 °C at every temperature, which is a rough stand-in for a hot or concentrated bath, and its own entropy is counted in the energy. Bringing molecules together costs a gas's entropy here, so a barrier from the separate reactants probably grows too fast with temperature, by roughly 15 kJ/mol in 100 K, and these rates give no reliable activation energy."}, "known_errors": "These calculations missed their check against measurements, in every method. On 31 measured rates of molecules in water, ωB97M-V's barriers are 13 kJ/mol (17%) off on average, which is over a hundredfold in rate. It orders 49 of 53 clearly different pairs of molecules' rates rightly, but its differences are about as far off as the measured ones are large. Against 19 etch rates of Si, Ge and their compounds, each taken as one site's barrier, it's 27 kJ/mol (30%) off, and orders only 16 of 21 clear pairs rightly, so it doesn't predict selectivities. Its 22 activation energies are 30 kJ/mol (51%) too low on average. No molecule tested an oxidation, fluoride's attack on Si, or any bond of Si or Ge but Si–O, and nothing tested HfO₂, ZrO₂, a low-k film or any III–V compound but AlN. For Si–Si and Si–H bonds, ωB97M-V's barriers are 4 kJ/mol (5%) off on average against five etch rates of silicon, in baths with no oxidant. In our own tests, three new searches in place of the one, with an earlier and less thorough way of following them up, moved 102 barriers by 4 kJ/mol (6%) on average, 13 of them by over 10, and by at most 26. Converging and vibrating the structures again in a triple-zeta basis on every atom moved 21 smaller cases' barriers by 1.2 kJ/mol (1.4%) on average, and by at most 4. The forces leave out the grid's response. Adding it, on a finer grid, moved 34 structures' free energies by 0.3 kJ/mol on average (0.4% of a typical barrier), and by at most 3.", "separate_reactants": {"about": "The zero of every level is the cluster alone at 1 mol/L, and the etchant together with its waters at 13.8 mol/L, which is pure water's 55.3 shared among such clusters, each in the continuum.", "cluster": {"centre": "Si2", "centre's_charge": 1.08, "centre's_neighbours": [{"atoms": "Si2–Si4", "group": "SiH₃, which leaves", "length_ang": 2.348, "bond_order": 0.96, "charge": 0.33}, {"atoms": "Si2–N1", "group": "NH₂", "length_ang": 1.729, "bond_order": 0.84, "charge": -1.05, "hydrogen_bonds_accepted": 0, "angle_from_the_leaving_atom": 107}, {"atoms": "Si2–N3", "group": "NH₂", "length_ang": 1.73, "bond_order": 0.84, "charge": -1.05, "hydrogen_bonds_accepted": 0, "angle_from_the_leaving_atom": 107}, {"atoms": "Si2–H7", "group": "H", "length_ang": 1.485, "bond_order": 0.91, "charge": -0.18, "angle_from_the_leaving_atom": 113}], "highest_filled_eV": -9.4, "lowest_empty_eV": 1.116}, "etchant_with_its_waters": {"molecules": "4 H₂O", "highest_filled_eV": -11.552}}, "mechanism": "associative: the centre takes a new group, and the bond breaks afterwards", "lowest_path_found": [{"point": "the reactants' complex", "molecules": "Si₂H₈N₂ + 4 H₂O", "free_energy_at_25_C_kJ_per_mol": {"ωB97M-V": 18.8, "PBE0-D3(BJ)": 9.8, "r²SCAN-D4": 10.9, "LC-ωPBE-D3(BJ)": 16.4, "CCSD(T)": 19.7, "ωB97M-V in C-PCM": 22.3}, "energy_without_thermal_terms_by_ωB97M-V_kJ_per_mol": -28.6, "centre": "Si2", "centre's_charge": 1.1, "centre's_neighbours": [{"atoms": "Si2–Si4", "group": "SiH₃, which leaves", "length_ang": 2.353, "bond_order": 0.94, "charge": 0.33}, {"atoms": "Si2–N1", "group": "NH₂", "length_ang": 1.742, "bond_order": 0.81, "charge": -1.0, "hydrogen_bonds_accepted": 1, "angle_from_the_leaving_atom": 114}, {"atoms": "Si2–N3", "group": "NH₂", "length_ang": 1.738, "bond_order": 0.82, "charge": -1.0, "hydrogen_bonds_accepted": 1, "angle_from_the_leaving_atom": 107}, {"atoms": "Si2–H11", "group": "H", "length_ang": 1.49, "bond_order": 0.89, "charge": -0.18, "angle_from_the_leaving_atom": 110}]}, {"point": "saddle 1", "what": "Between the two ends of its descents, Si2–O6 forms, H17 moves from O5 to N3 and H20 moves from O6 to O5.", "unstable_mode_per_cm": "882i", "that_mode_mostly_changes": ["O6–H20", "O5–H20"], "free_energy_at_25_C_kJ_per_mol": {"ωB97M-V": 74.7, "PBE0-D3(BJ)": 65.1, "r²SCAN-D4": 57.8, "LC-ωPBE-D3(BJ)": 68.6, "CCSD(T)": 85.3, "ωB97M-V in C-PCM": 79.0}, "energy_without_thermal_terms_by_ωB97M-V_kJ_per_mol": 33.6, "centre": "Si2", "centre's_charge": 1.06, "centre's_neighbours": [{"atoms": "Si2–Si4", "group": "SiH₃, which leaves", "length_ang": 2.337, "bond_order": 0.97, "charge": 0.39}, {"atoms": "Si2–N1", "group": "NH₂", "length_ang": 1.702, "bond_order": 0.94, "charge": -1.02, "hydrogen_bonds_accepted": 0, "angle_from_the_leaving_atom": 113}, {"atoms": "Si2–N3", "group": "NH₃", "length_ang": 1.85, "bond_order": 0.6, "charge": -0.81, "hydrogen_bonds_accepted": 0, "angle_from_the_leaving_atom": 111}, {"atoms": "Si2–O6", "group": "OH₂", "length_ang": 3.026, "bond_order": 0.04, "charge": -0.86, "hydrogen_bonds_accepted": 1, "angle_from_the_leaving_atom": 66}, {"atoms": "Si2–H11", "group": "H", "length_ang": 1.483, "bond_order": 0.91, "charge": -0.16, "angle_from_the_leaving_atom": 113}], "other_changing_bonds": [{"atoms": "O5–H17", "length_ang": 1.67, "bond_order": 0.14}, {"atoms": "O5–H20", "length_ang": 1.218, "bond_order": 0.43}, {"atoms": "O6–H20", "length_ang": 1.206, "bond_order": 0.44}]}, {"point": "intermediate 1", "what": "an adduct", "molecules": "Si₂H₁₀N₂O + 3 H₂O", "free_energy_at_25_C_kJ_per_mol": {"ωB97M-V": -5.8, "PBE0-D3(BJ)": -8.4, "r²SCAN-D4": -11.8, "LC-ωPBE-D3(BJ)": -8.4, "CCSD(T)": -2.5, "ωB97M-V in C-PCM": 0.3}, "energy_without_thermal_terms_by_ωB97M-V_kJ_per_mol": -63.8, "centre": "Si2", "centre's_charge": 1.15, "centre's_neighbours": [{"atoms": "Si2–Si4", "group": "SiH₃, which leaves", "length_ang": 2.36, "bond_order": 0.92, "charge": 0.28}, {"atoms": "Si2–N1", "group": "NH₃", "length_ang": 2.213, "bond_order": 0.32, "charge": -0.78, "hydrogen_bonds_accepted": 0, "angle_from_the_leaving_atom": 85}, {"atoms": "Si2–N3", "group": "NH₂", "length_ang": 1.754, "bond_order": 0.78, "charge": -0.99, "hydrogen_bonds_accepted": 1, "angle_from_the_leaving_atom": 118}, {"atoms": "Si2–O6", "group": "OH", "length_ang": 1.75, "bond_order": 0.57, "charge": -0.92, "hydrogen_bonds_accepted": 1, "angle_from_the_leaving_atom": 99}, {"atoms": "Si2–H11", "group": "H", "length_ang": 1.489, "bond_order": 0.86, "charge": -0.21, "angle_from_the_leaving_atom": 116}]}, {"point": "saddle 2", "what": "Between the two ends of its descents, H12 moves from O8 to N3.", "unstable_mode_per_cm": "941i", "that_mode_mostly_changes": ["O8–H12", "N3–H12"], "free_energy_at_25_C_kJ_per_mol": {"ωB97M-V": 23.9, "PBE0-D3(BJ)": 15.9, "r²SCAN-D4": 6.2, "LC-ωPBE-D3(BJ)": 16.8, "CCSD(T)": 31.0, "ωB97M-V in C-PCM": 30.9}, "energy_without_thermal_terms_by_ωB97M-V_kJ_per_mol": -27.4, "centre": "Si2", "centre's_charge": 1.14, "centre's_neighbours": [{"atoms": "Si2–Si4", "group": "SiH₃, which leaves", "length_ang": 2.372, "bond_order": 0.91, "charge": 0.29}, {"atoms": "Si2–N1", "group": "NH₃", "length_ang": 2.044, "bond_order": 0.41, "charge": -0.77, "hydrogen_bonds_accepted": 0, "angle_from_the_leaving_atom": 90}, {"atoms": "Si2–N3", "group": "NH₃", "length_ang": 1.904, "bond_order": 0.55, "charge": -0.87, "hydrogen_bonds_accepted": 0, "angle_from_the_leaving_atom": 92}, {"atoms": "Si2–O5", "group": "OH", "length_ang": 1.686, "bond_order": 0.7, "charge": -0.91, "hydrogen_bonds_accepted": 0, "angle_from_the_leaving_atom": 126}, {"atoms": "Si2–H11", "group": "H", "length_ang": 1.487, "bond_order": 0.86, "charge": -0.2, "angle_from_the_leaving_atom": 115}], "other_changing_bonds": [{"atoms": "N3–H12", "length_ang": 1.238, "bond_order": 0.5}, {"atoms": "O8–H12", "length_ang": 1.284, "bond_order": 0.37}]}, {"point": "intermediate 2", "what": "an adduct", "molecules": "Si₂H₁₁N₂O⁺ + OH⁻ + 2 H₂O", "free_energy_at_25_C_kJ_per_mol": {"ωB97M-V": 3.9, "PBE0-D3(BJ)": -4.2, "r²SCAN-D4": -13.2, "LC-ωPBE-D3(BJ)": -2.3, "CCSD(T)": 10.2, "ωB97M-V in C-PCM": 8.6}, "energy_without_thermal_terms_by_ωB97M-V_kJ_per_mol": -54.1, "centre": "Si2", "centre's_charge": 1.14, "centre's_neighbours": [{"atoms": "Si2–Si4", "group": "SiH₃, which leaves", "length_ang": 2.362, "bond_order": 0.92, "charge": 0.3}, {"atoms": "Si2–N1", "group": "NH₃", "length_ang": 1.993, "bond_order": 0.46, "charge": -0.77, "hydrogen_bonds_accepted": 0, "angle_from_the_leaving_atom": 93}, {"atoms": "Si2–N3", "group": "NH₃", "length_ang": 2.049, "bond_order": 0.4, "charge": -0.77, "hydrogen_bonds_accepted": 0, "angle_from_the_leaving_atom": 90}, {"atoms": "Si2–O8", "group": "OH", "length_ang": 1.644, "bond_order": 0.79, "charge": -0.97, "hydrogen_bonds_accepted": 0, "angle_from_the_leaving_atom": 120}, {"atoms": "Si2–H11", "group": "H", "length_ang": 1.485, "bond_order": 0.85, "charge": -0.21, "angle_from_the_leaving_atom": 118}]}, {"point": "saddle 3", "what": "Between the two ends of its descents, Si2–O7 forms.", "unstable_mode_per_cm": "133i", "that_mode_mostly_changes": ["Si2–O7"], "free_energy_at_25_C_kJ_per_mol": {"ωB97M-V": 38.5, "PBE0-D3(BJ)": 35.4, "r²SCAN-D4": 25.6, "LC-ωPBE-D3(BJ)": 35.8, "CCSD(T)": 48.9, "ωB97M-V in C-PCM": 43.1}, "energy_without_thermal_terms_by_ωB97M-V_kJ_per_mol": -24.2, "centre": "Si2", "centre's_charge": 1.15, "centre's_neighbours": [{"atoms": "Si2–Si4", "group": "SiH₃, which leaves", "length_ang": 2.345, "bond_order": 0.91, "charge": 0.3}, {"atoms": "Si2–N1", "group": "NH₃", "length_ang": 1.999, "bond_order": 0.44, "charge": -0.76, "hydrogen_bonds_accepted": 0, "angle_from_the_leaving_atom": 94}, {"atoms": "Si2–N3", "group": "NH₃", "length_ang": 2.041, "bond_order": 0.42, "charge": -0.77, "hydrogen_bonds_accepted": 0, "angle_from_the_leaving_atom": 92}, {"atoms": "Si2–O5", "group": "OH", "length_ang": 1.706, "bond_order": 0.65, "charge": -0.94, "hydrogen_bonds_accepted": 0, "angle_from_the_leaving_atom": 108}, {"atoms": "Si2–O7", "group": "OH", "length_ang": 2.513, "bond_order": 0.16, "charge": -0.92, "hydrogen_bonds_accepted": 2, "angle_from_the_leaving_atom": 75}, {"atoms": "Si2–H11", "group": "H", "length_ang": 1.478, "bond_order": 0.83, "charge": -0.22, "angle_from_the_leaving_atom": 146}]}, {"point": "intermediate 3", "what": "an adduct", "molecules": "Si₂H₁₂N₂O₂ + 2 H₂O", "free_energy_at_25_C_kJ_per_mol": {"ωB97M-V": -22.2, "PBE0-D3(BJ)": -21.7, "r²SCAN-D4": -30.1, "LC-ωPBE-D3(BJ)": -23.3, "CCSD(T)": -16.5, "ωB97M-V in C-PCM": -14.9}, "energy_without_thermal_terms_by_ωB97M-V_kJ_per_mol": -90.9, "centre": "Si2", "centre's_charge": 1.22, "centre's_neighbours": [{"atoms": "Si2–Si4", "group": "SiH₃, which leaves", "length_ang": 2.448, "bond_order": 0.81, "charge": 0.18}, {"atoms": "Si2–N1", "group": "NH₃", "length_ang": 2.02, "bond_order": 0.42, "charge": -0.75, "hydrogen_bonds_accepted": 0, "angle_from_the_leaving_atom": 90}, {"atoms": "Si2–N3", "group": "NH₃", "length_ang": 2.02, "bond_order": 0.42, "charge": -0.75, "hydrogen_bonds_accepted": 0, "angle_from_the_leaving_atom": 90}, {"atoms": "Si2–O5", "group": "OH", "length_ang": 1.766, "bond_order": 0.54, "charge": -0.9, "hydrogen_bonds_accepted": 1, "angle_from_the_leaving_atom": 96}, {"atoms": "Si2–O8", "group": "OH", "length_ang": 1.77, "bond_order": 0.53, "charge": -0.91, "hydrogen_bonds_accepted": 1, "angle_from_the_leaving_atom": 177}, {"atoms": "Si2–H11", "group": "H", "length_ang": 1.53, "bond_order": 0.77, "charge": -0.28, "angle_from_the_leaving_atom": 86}]}, {"point": "saddle 4", "what": "Between the two ends of its descents, Si2–Si4 breaks.", "unstable_mode_per_cm": "167i", "that_mode_mostly_changes": ["Si2–Si4"], "free_energy_at_25_C_kJ_per_mol": {"ωB97M-V": 4.2, "PBE0-D3(BJ)": 9.0, "r²SCAN-D4": 2.0, "LC-ωPBE-D3(BJ)": 16.1, "CCSD(T)": 13.8, "ωB97M-V in C-PCM": 12.8}, "energy_without_thermal_terms_by_ωB97M-V_kJ_per_mol": -60.0, "centre": "Si2", "centre's_charge": 1.49, "centre's_neighbours": [{"atoms": "Si2–Si4", "group": "SiH₃, which leaves", "length_ang": 3.078, "bond_order": 0.29, "charge": -0.24}, {"atoms": "Si2–N1", "group": "NH₃", "length_ang": 1.965, "bond_order": 0.45, "charge": -0.75, "hydrogen_bonds_accepted": 0, "angle_from_the_leaving_atom": 88}, {"atoms": "Si2–N3", "group": "NH₃", "length_ang": 1.983, "bond_order": 0.44, "charge": -0.76, "hydrogen_bonds_accepted": 0, "angle_from_the_leaving_atom": 88}, {"atoms": "Si2–O5", "group": "OH", "length_ang": 1.692, "bond_order": 0.66, "charge": -0.88, "hydrogen_bonds_accepted": 1, "angle_from_the_leaving_atom": 174}, {"atoms": "Si2–O8", "group": "OH", "length_ang": 1.696, "bond_order": 0.64, "charge": -0.91, "hydrogen_bonds_accepted": 1, "angle_from_the_leaving_atom": 83}, {"atoms": "Si2–H11", "group": "H", "length_ang": 1.482, "bond_order": 0.8, "charge": -0.22, "angle_from_the_leaving_atom": 66}]}, {"point": "intermediate 4", "what": "an intermediate with the bond broken and a new group on the centre", "molecules": "SiH₉N₂O₂⁺ + SiH₃⁻ + 2 H₂O", "free_energy_at_25_C_kJ_per_mol": {"ωB97M-V": -32.2, "PBE0-D3(BJ)": -26.7, "r²SCAN-D4": -39.6, "LC-ωPBE-D3(BJ)": -18.1, "CCSD(T)": -22.6, "ωB97M-V in C-PCM": -25.2}, "energy_without_thermal_terms_by_ωB97M-V_kJ_per_mol": -93.0, "centre": "Si2", "centre's_charge": 1.58, "centre's_neighbours": [{"atoms": "Si2–Si4", "group": "SiH₃, which leaves", "length_ang": 4.425, "bond_order": 0, "charge": -0.29}, {"atoms": "Si2–N1", "group": "NH₃", "length_ang": 1.99, "bond_order": 0.43, "charge": -0.76, "hydrogen_bonds_accepted": 0, "angle_from_the_leaving_atom": 126}, {"atoms": "Si2–N3", "group": "NH₃", "length_ang": 1.973, "bond_order": 0.44, "charge": -0.76, "hydrogen_bonds_accepted": 0, "angle_from_the_leaving_atom": 56}, {"atoms": "Si2–O5", "group": "OH", "length_ang": 1.652, "bond_order": 0.75, "charge": -0.94, "hydrogen_bonds_accepted": 0, "angle_from_the_leaving_atom": 114}, {"atoms": "Si2–O7", "group": "OH", "length_ang": 1.653, "bond_order": 0.74, "charge": -0.91, "hydrogen_bonds_accepted": 1, "angle_from_the_leaving_atom": 38}, {"atoms": "Si2–H11", "group": "H", "length_ang": 1.479, "bond_order": 0.83, "charge": -0.23, "angle_from_the_leaving_atom": 114}], "imaginary_modes_counted_as_real_per_cm": ["83i"]}, {"point": "saddle 5", "what": "Between the two ends of its descents, H20 moves from O7 to Si4.", "unstable_mode_per_cm": "1133i", "that_mode_mostly_changes": ["O7–H20", "Si4–H20"], "free_energy_at_25_C_kJ_per_mol": {"ωB97M-V": -23.2, "PBE0-D3(BJ)": -22.2, "r²SCAN-D4": -41.7, "LC-ωPBE-D3(BJ)": -13.6, "CCSD(T)": -13.3, "ωB97M-V in C-PCM": -16.5}, "energy_without_thermal_terms_by_ωB97M-V_kJ_per_mol": -74.6, "centre": "Si2", "centre's_charge": 1.57, "centre's_neighbours": [{"atoms": "Si2–Si4", "group": "SiH₃, which leaves", "length_ang": 4.273, "bond_order": 0, "charge": -0.03}, {"atoms": "Si2–N1", "group": "NH₃", "length_ang": 2.017, "bond_order": 0.42, "charge": -0.76, "hydrogen_bonds_accepted": 0, "angle_from_the_leaving_atom": 125}, {"atoms": "Si2–N3", "group": "NH₃", "length_ang": 1.99, "bond_order": 0.42, "charge": -0.76, "hydrogen_bonds_accepted": 0, "angle_from_the_leaving_atom": 60}, {"atoms": "Si2–O5", "group": "OH", "length_ang": 1.661, "bond_order": 0.73, "charge": -0.95, "hydrogen_bonds_accepted": 0, "angle_from_the_leaving_atom": 117}, {"atoms": "Si2–O7", "group": "OH", "length_ang": 1.628, "bond_order": 0.83, "charge": -0.99, "hydrogen_bonds_accepted": 1, "angle_from_the_leaving_atom": 35}, {"atoms": "Si2–H11", "group": "H", "length_ang": 1.482, "bond_order": 0.82, "charge": -0.24, "angle_from_the_leaving_atom": 114}], "other_changing_bonds": [{"atoms": "Si4–H20", "length_ang": 1.859, "bond_order": 0.53}, {"atoms": "O7–H20", "length_ang": 1.222, "bond_order": 0.4}]}, {"point": "the products' complex", "molecules": "SiH₈N₂O₂ + SiH₄ + 2 H₂O", "free_energy_at_25_C_kJ_per_mol": {"ωB97M-V": -125.6, "PBE0-D3(BJ)": -107.3, "r²SCAN-D4": -128.7, "LC-ωPBE-D3(BJ)": -119.0, "CCSD(T)": -119.4, "ωB97M-V in C-PCM": -109.4}, "energy_without_thermal_terms_by_ωB97M-V_kJ_per_mol": -177.9, "centre": "Si2", "centre's_charge": 1.56, "centre's_neighbours": [{"atoms": "Si2–Si4", "group": "SiH₄, which leaves", "length_ang": 4.299, "bond_order": 0, "charge": 0.57}, {"atoms": "Si2–N1", "group": "NH₃", "length_ang": 2.037, "bond_order": 0.4, "charge": -0.76, "hydrogen_bonds_accepted": 0}, {"atoms": "Si2–N3", "group": "NH₃", "length_ang": 2.0, "bond_order": 0.41, "charge": -0.76, "hydrogen_bonds_accepted": 0}, {"atoms": "Si2–O5", "group": "OH", "length_ang": 1.68, "bond_order": 0.69, "charge": -0.93, "hydrogen_bonds_accepted": 0}, {"atoms": "Si2–O7", "group": "O", "length_ang": 1.596, "bond_order": 0.94, "charge": -1.08, "hydrogen_bonds_accepted": 2}, {"atoms": "Si2–H11", "group": "H", "length_ang": 1.486, "bond_order": 0.8, "charge": -0.26}]}], "barrier": {"at_25_C_kJ_per_mol": {"ωB97M-V": 74.7, "PBE0-D3(BJ)": 65.1, "r²SCAN-D4": 58.0, "LC-ωPBE-D3(BJ)": 68.6, "CCSD(T)": 85.3, "ωB97M-V in C-PCM": 79.0}, "range_over_the_methods_kJ_per_mol": 27.3, "that_range_as_percent_of_ωB97M-V's_barrier": 37, "by_ωB97M-V_it_runs": "from the separate reactants to saddle 1", "its_parts_by_ωB97M-V_kJ_per_mol": {"energy_in_a_vacuum": 45.0, "the_continuum": -11.4, "zero_point_energy": -3.2, "thermal_enthalpy": -1.7, "minus_T_times_entropy": 45.9}, "the_same_rise_by_the_structures'_B3LYP-D4_kJ_per_mol": 65.6}, "rates": [{"celsius": 25, "barrier_by_ωB97M-V_kJ_per_mol": 74.7, "log10_of_the_rate_per_second_in_pure_water": {"ωB97M-V": -0.3, "PBE0-D3(BJ)": 1.4, "r²SCAN-D4": 2.6, "LC-ωPBE-D3(BJ)": 0.8, "CCSD(T)": -2.1, "ωB97M-V in C-PCM": -1.0}}, {"celsius": 80, "barrier_by_ωB97M-V_kJ_per_mol": 83.8, "log10_of_the_rate_per_second_in_pure_water": {"ωB97M-V": 0.5, "PBE0-D3(BJ)": 1.9, "r²SCAN-D4": 3.0, "LC-ωPBE-D3(BJ)": 1.4, "CCSD(T)": -1.1, "ωB97M-V in C-PCM": -0.2}}, {"celsius": 160, "barrier_by_ωB97M-V_kJ_per_mol": 97.1, "log10_of_the_rate_per_second_in_pure_water": {"ωB97M-V": 1.2, "PBE0-D3(BJ)": 2.4, "r²SCAN-D4": 3.3, "LC-ωPBE-D3(BJ)": 2.0, "CCSD(T)": 0.0, "ωB97M-V in C-PCM": 0.7}}], "other_minima": [{"point": "intermediate 5", "what": "an adduct", "molecules": "Si₂H₁₀N₂O + 3 H₂O", "free_energy_at_25_C_kJ_per_mol": {"ωB97M-V": -20.0, "PBE0-D3(BJ)": -25.0, "r²SCAN-D4": -32.4, "LC-ωPBE-D3(BJ)": -27.0, "CCSD(T)": -18.5, "ωB97M-V in C-PCM": -5.9}, "energy_without_thermal_terms_by_ωB97M-V_kJ_per_mol": -69.5, "centre": "Si2", "centre's_charge": 1.13, "centre's_neighbours": [{"atoms": "Si2–Si4", "group": "SiH₃, which leaves", "length_ang": 2.362, "bond_order": 0.91, "charge": 0.29}, {"atoms": "Si2–N1", "group": "NH₃", "length_ang": 2.063, "bond_order": 0.39, "charge": -0.76, "hydrogen_bonds_accepted": 0, "angle_from_the_leaving_atom": 91}, {"atoms": "Si2–N3", "group": "NH₃", "length_ang": 2.061, "bond_order": 0.39, "charge": -0.77, "hydrogen_bonds_accepted": 0, "angle_from_the_leaving_atom": 91}, {"atoms": "Si2–O8", "group": "O", "length_ang": 1.612, "bond_order": 0.89, "charge": -1.03, "hydrogen_bonds_accepted": 3, "angle_from_the_leaving_atom": 120}, {"atoms": "Si2–H11", "group": "H", "length_ang": 1.488, "bond_order": 0.85, "charge": -0.21, "angle_from_the_leaving_atom": 117}]}], "net_reaction": {"about": "That bond's reaction with the neutral reagent, between separate molecules in the continuum with no explicit water, each at 1 mol/L but for water, which is pure. Against eight measured equilibria, ωB97M-V's net reactions are 28 kJ/mol (109%) too favourable for the four in which HF replaces a borate's OH, and 6 (47%) off on average for the rest.", "smiles": "N[SiH](N)[SiH3] + O >> N[SiH](N)O + [SiH4]", "free_energy_at_25_C_kJ_per_mol": {"ωB97M-V": -126.0, "PBE0-D3(BJ)": -104.9, "r²SCAN-D4": -120.8, "LC-ωPBE-D3(BJ)": -111.6, "CCSD(T)": -120.7, "ωB97M-V in C-PCM": -129.6}, "energy_without_thermal_terms_by_ωB97M-V_kJ_per_mol": -112.8}, "other_saddles_or_held_points": {"about": "These are the structures' own B3LYP-D4 energies, with no thermal terms, above the reactants' complex. None is on the paths above.", "list": [{"between": ["intermediate 5", "intermediate 1"], "is_a_saddle": true, "energy_kJ_per_mol": 17.0, "changing_bonds_ang": ["N–H 1.26", "O–H 1.26", "O–H 1.68"]}, {"between": ["intermediate 5", "intermediate 3"], "is_a_saddle": true, "energy_kJ_per_mol": 32.8, "changing_bonds_ang": ["Si–O 2.35", "O–H 1.03", "O–H 1.48", "O–H 1.55", "O–H 1.05"]}, {"between": ["intermediate 3", "an adduct"], "is_a_saddle": true, "energy_kJ_per_mol": 42.4, "changing_bonds_ang": ["O–H 1.13", "O–H 1.46", "O–H 1.31", "O–H 1.06"]}, {"between": ["intermediate 1", "an adduct"], "is_a_saddle": true, "energy_kJ_per_mol": 46.2, "changing_bonds_ang": ["Si–O 2.63"]}]}, "starts_in_the_search": 8984, "series": ["Si–SiH₃, with H or NH₂ on the centre, in which what changes is the number of NH₂ groups on the centre", "SiH(NH₂)₂–SiH₃ with each etchant"], "structures_ang": {"the separate cluster": ["N 1.444 -0.838 0.785", "Si 0.416 -0.198 -0.449", "N -0.822 -1.169 -1.168", "Si -0.657 1.674 0.477", "H 2.154 -1.530 0.542", "H 1.065 -1.039 1.710", "H 1.329 0.157 -1.566", "H -0.563 -1.934 -1.792", "H -1.645 -1.427 -0.624", "H -1.557 1.269 1.593", "H 0.324 2.650 1.025", "H -1.489 2.384 -0.533"], "the reactants' complex": ["N -0.540 0.499 1.594", "Si -0.477 -1.194 1.187", "N -0.053 -1.288 -0.497", "Si 1.151 -2.413 2.370", "O 2.039 0.496 -1.085", "O -1.659 2.028 -0.541", "O -2.345 -0.033 -2.208", "O 0.765 2.850 -1.649", "H -1.083 0.734 2.427", "H 0.354 0.992 1.645", "H -1.840 -1.700 1.511", "H -0.764 -0.955 -1.160", "H 0.302 -2.188 -0.823", "H 2.497 -1.807 2.170", "H 1.218 -3.835 1.934", "H 0.851 -2.392 3.828", "H 1.317 -0.151 -0.845", "H 2.590 0.561 -0.290", "H -0.842 2.384 -0.962", "H -1.318 1.499 0.226", "H -2.049 0.209 -3.098", "H -2.128 0.754 -1.645", "H 1.266 2.013 -1.473", "H 0.747 2.933 -2.615"], "saddle 1": ["N 1.285 1.363 -2.103", "Si 1.244 1.305 -0.402", "N -0.464 1.572 0.256", "Si 2.165 -0.663 0.457", "O -2.095 0.436 -1.610", "O -0.396 -1.168 -0.994", "O -1.467 -2.219 1.145", "O -1.169 0.074 2.591", "H 0.899 0.602 -2.659", "H 1.254 2.250 -2.601", "H 1.938 2.524 0.081", "H -0.659 2.567 0.416", "H -0.659 1.075 1.157", "H 2.468 -1.624 -0.630", "H 3.467 -0.308 1.098", "H 1.329 -1.297 1.503", "H -1.193 1.215 -0.440", "H -2.946 0.127 -1.269", "H -0.121 -1.732 -1.729", "H -1.277 -0.433 -1.365", "H -1.020 -1.893 0.296", "H -0.896 -2.926 1.479", "H -1.271 -0.803 2.134", "H -0.416 -0.044 3.189"], "intermediate 1": ["N -1.646 0.841 2.023", "Si -0.055 -0.560 1.387", "N -1.248 -1.119 0.229", "Si 1.159 1.401 0.889", "O 1.865 -1.969 -1.775", "O 1.126 -1.751 0.888", "O -1.345 0.602 -1.966", "O 1.179 0.473 -2.988", "H -2.009 1.455 1.288", "H -2.448 0.319 2.391", "H -0.128 -0.937 2.825", "H -1.054 -2.039 -0.166", "H -2.232 -1.074 0.487", "H 0.366 2.364 0.074", "H 1.526 2.119 2.146", "H 2.428 1.136 0.155", "H 1.658 -1.099 -2.181", "H -1.329 1.445 2.787", "H 1.956 -1.722 1.387", "H 1.598 -1.877 -0.832", "H -1.981 0.215 -2.585", "H 0.259 0.578 -2.634", "H 1.672 1.230 -2.639", "H -1.318 -0.031 -1.191"], "saddle 2": ["N 0.633 -2.264 0.913", "Si -0.460 -0.561 1.202", "N -1.328 1.115 1.454", "Si -1.461 -0.859 -0.928", "O 1.057 0.111 1.500", "O 2.010 -1.142 -1.485", "O 1.735 1.590 -1.311", "O -0.358 2.738 -0.212", "H 1.239 -2.472 1.712", "H 0.054 -3.093 0.750", "H -1.151 -1.255 2.322", "H -0.900 1.937 0.633", "H -1.178 1.502 2.392", "H -0.951 0.083 -1.958", "H -2.930 -0.613 -0.818", "H -1.288 -2.240 -1.458", "H -1.029 2.926 -0.885", "H 1.238 -2.127 0.088", "H 1.870 -0.162 -1.445", "H 1.659 -1.407 -2.347", "H 1.892 2.043 -2.152", "H -2.345 1.045 1.347", "H 1.086 1.073 1.604", "H 0.909 2.031 -0.917"], "intermediate 2": ["N -0.042 -1.399 0.187", "Si 0.170 0.054 -1.161", "N 0.267 1.474 -2.634", "Si 2.529 -0.017 -1.070", "O 0.883 -0.214 2.779", "O -2.883 -1.341 1.238", "O -1.461 0.665 2.092", "O -0.663 1.156 -0.269", "H 0.409 -1.183 1.091", "H 0.352 -2.282 -0.152", "H -0.515 -0.809 -2.157", "H 0.727 1.142 -3.488", "H 0.745 2.336 -2.349", "H 3.057 1.308 -0.639", "H 3.105 -0.301 -2.415", "H 3.045 -1.046 -0.126", "H -0.986 0.962 0.699", "H -1.039 -1.572 0.399", "H -3.492 -1.008 0.562", "H -2.425 -0.516 1.611", "H -1.858 1.439 2.514", "H -0.683 1.750 -2.904", "H -0.043 0.172 2.623", "H 0.800 -0.769 3.568"], "saddle 3": ["N 1.415 -1.699 0.496", "Si -0.306 -0.690 0.615", "N -1.966 0.465 0.893", "Si -0.856 -1.067 -1.633", "O -0.939 -1.981 1.532", "O 3.234 0.499 -0.328", "O 0.775 1.188 -0.657", "O -0.741 3.071 0.236", "H 2.174 -1.080 0.163", "H 1.685 -2.019 1.432", "H 0.361 0.217 1.573", "H -2.194 0.518 1.892", "H -2.820 0.168 0.411", "H -1.615 0.067 -2.230", "H -1.722 -2.276 -1.811", "H 0.348 -1.299 -2.480", "H -1.033 3.596 -0.523", "H 1.401 -2.531 -0.102", "H 2.276 0.845 -0.447", "H 3.572 0.943 0.463", "H 0.697 1.247 -1.621", "H -1.756 1.432 0.592", "H -1.894 -1.984 1.685", "H -0.099 2.371 -0.151"], "intermediate 3": ["N -0.093 -1.708 0.284", "Si 0.126 0.016 -0.746", "N 0.367 1.724 -1.797", "Si 2.531 -0.408 -0.911", "O 0.202 0.922 0.768", "O -3.148 -0.446 1.441", "O -0.923 0.114 3.087", "O -1.624 0.281 -0.707", "H 0.476 -1.747 1.135", "H 0.154 -2.525 -0.280", "H 0.004 -0.762 -2.058", "H 0.687 1.547 -2.754", "H 1.031 2.381 -1.376", "H 2.824 -1.881 -0.942", "H 3.493 0.126 0.118", "H 3.085 0.098 -2.212", "H -2.041 -0.113 -1.485", "H -1.065 -1.834 0.581", "H -2.644 -0.166 0.636", "H -2.497 -0.293 2.159", "H -1.028 0.900 3.643", "H -0.526 2.220 -1.870", "H -0.500 0.444 2.249", "H 1.111 1.112 1.036"], "saddle 4": ["N 0.211 -1.532 0.644", "Si 0.527 0.190 -0.248", "N 0.930 1.849 -1.256", "Si 0.045 -1.215 -2.943", "O 0.947 0.859 1.248", "O -2.690 -0.023 1.937", "O -0.382 0.170 3.567", "O -1.135 0.510 -0.346", "H 1.035 -1.844 1.169", "H 0.007 -2.260 -0.048", "H 1.749 -0.396 -0.847", "H 0.776 1.684 -2.257", "H 1.908 2.145 -1.157", "H 0.751 -2.537 -2.661", "H 1.145 -0.568 -3.778", "H -0.844 -1.687 -4.091", "H -1.469 0.116 -1.172", "H -0.579 -1.516 1.298", "H -2.231 0.181 1.093", "H -1.969 0.035 2.601", "H -0.386 0.928 4.171", "H 0.339 2.646 -0.998", "H 0.150 0.464 2.790", "H 1.166 1.801 1.284"], "intermediate 4": ["N -1.660 1.585 -0.741", "Si -1.027 -0.299 -0.658", "N -0.475 -2.193 -0.698", "Si 3.195 -1.620 -0.787", "O -1.778 -0.578 0.786", "O 0.929 1.928 1.542", "O 0.523 0.275 -0.668", "O -1.579 1.459 2.592", "H -1.353 2.032 -1.612", "H -1.323 2.177 0.026", "H -1.765 -0.536 -1.917", "H -1.297 -2.806 -0.666", "H 0.039 -2.433 -1.553", "H 3.963 -1.791 -2.096", "H 3.111 -3.103 -0.428", "H 4.400 -1.287 0.091", "H -2.148 2.233 2.468", "H -2.684 1.641 -0.729", "H -0.684 1.742 2.280", "H 1.331 -0.353 -0.708", "H 0.880 1.387 0.720", "H 0.126 -2.461 0.089", "H -1.848 0.173 1.427", "H 1.122 2.829 1.240"], "saddle 5": ["N -1.623 1.631 -0.740", "Si -0.983 -0.280 -0.685", "N -0.516 -2.213 -0.765", "Si 3.114 -1.497 -0.724", "O -1.837 -0.588 0.706", "O 0.966 1.776 1.573", "O 0.563 0.222 -0.597", "O -1.561 1.402 2.591", "H -1.257 2.102 -1.573", "H -1.323 2.189 0.067", "H -1.684 -0.462 -1.978", "H -1.358 -2.798 -0.793", "H 0.028 -2.442 -1.604", "H 3.429 -2.224 -2.015", "H 3.253 -2.632 0.269", "H 4.419 -0.765 -0.492", "H -2.091 2.206 2.485", "H -2.645 1.700 -0.786", "H -0.650 1.649 2.289", "H 1.546 -0.500 -0.656", "H 0.877 1.238 0.739", "H 0.033 -2.526 0.042", "H -1.888 0.141 1.369", "H 1.187 2.672 1.277"], "the products' complex": ["N -0.480 -0.386 -2.256", "Si 1.003 -0.646 -0.884", "N 2.636 -0.875 0.249", "Si -1.540 2.275 0.981", "O 1.491 0.951 -1.066", "O 0.438 -0.783 2.817", "O -0.007 -1.106 0.263", "O -2.553 -1.632 0.090", "H -1.192 0.292 -1.965", "H -0.970 -1.274 -2.394", "H 1.600 -1.611 -1.844", "H 2.717 -1.844 0.570", "H 3.502 -0.651 -0.251", "H -1.389 2.169 -0.490", "H -2.428 1.193 1.469", "H -0.214 2.170 1.634", "H -2.999 -0.871 0.487", "H -0.140 -0.091 -3.177", "H -1.567 -1.406 0.140", "H -2.147 3.590 1.314", "H 0.278 -0.897 1.825", "H 2.613 -0.289 1.089", "H 0.909 1.547 -1.557", "H 0.439 0.175 2.956"], "intermediate 5": ["N 0.919 -1.574 1.198", "Si 0.872 -0.190 -0.331", "N 1.071 1.187 -1.851", "Si 0.216 -1.845 -1.883", "O 0.052 1.302 2.991", "O -2.541 -0.553 0.877", "O -1.356 2.905 -0.467", "O -0.237 0.697 0.431", "H 0.006 -2.005 1.373", "H 1.190 -1.107 2.070", "H 2.332 -0.015 -0.104", "H 1.772 0.929 -2.554", "H 1.372 2.085 -1.458", "H -0.761 -1.296 -2.865", "H -0.415 -3.024 -1.226", "H 1.383 -2.347 -2.666", "H -0.062 1.064 2.023", "H 1.589 -2.336 1.050", "H -1.664 -0.094 0.724", "H -2.333 -1.283 1.478", "H -1.970 3.174 0.231", "H 0.196 1.373 -2.352", "H -0.929 2.062 -0.123", "H -0.703 0.890 3.435"]}, "run_times": ["search by a learned potential (OrbMol-v2) plus a model of solvation (24 atoms): 493 s on 32 vCPUs (AMD EPYC).", "convergence of saddles, with the descents to their ends, by B3LYP-D4 in C-PCM water, in PySCF, 9 runs (24 atoms): 218 to 774 s each on 8 vCPUs (AMD EPYC, Intel Xeon).", "relaxation of the lowest candidates by B3LYP-D4 in C-PCM water, in PySCF, 8 runs (24 atoms): 204 to 404 s each on 8 vCPUs (AMD EPYC, Intel Xeon).", "vibrations by B3LYP-D4 in C-PCM water, in PySCF, 12 runs (24 atoms): 360 to 573 s each on 16 vCPUs (AMD EPYC, Intel Xeon).", "def2-TZVPD single points in PySCF, in four functionals in SMD water, and in ωB97M-V also in C-PCM and a vacuum, 21 runs (3 to 24 atoms): 18 to 601 s each on 4 vCPUs (AMD EPYC, Intel Xeon).", "search by a learned potential (OrbMol-v2) plus a model of solvation, 2 runs (12 atoms): 109 to 287 s each on 16 vCPUs (AMD EPYC).", "relaxation of the lowest candidates by B3LYP-D4 in C-PCM water, in PySCF, 5 runs (3 to 12 atoms): 15 to 133 s each on 4 vCPUs (AMD EPYC).", "vibrations by B3LYP-D4 in C-PCM water, in PySCF, 5 runs (3 to 12 atoms): 7 to 235 s each on 4 vCPUs (AMD EPYC, Intel Xeon).", "search by a learned potential (OrbMol-v2) plus a model of solvation, 3 runs (3 to 10 atoms): 10 to 241 s each on 4 vCPUs (AMD EPYC)."]}